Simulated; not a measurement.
{"formula": "LaMoF6", "space_group": "C2/m", "property": "refractive index and optical absorption", "method": {"name": "r²SCAN+U by independent particles, moved to HSE06's gap, without excitons, local fields, phonons or spin–orbit coupling", "program": "dft", "known_error": "We have no test on magnets, and in our tests on 54 other crystals with direct gaps over 1.2 eV, it missed the refractive index measured below the gap by 3% on average."}, "notes": ["In a magnet one shift for all transitions is crude, and those within an ion's own shell, which colour many such crystals, are missing. r²SCAN+U misplaces the f levels of La, so the transitions from or to them are unreliable.", "The onsets share the error of HSE06's gap. In our one test on a magnet of a 4d or 5d metal HSE06's gap was about 2 eV wider than the measured one, and in 44 magnetic insulators of 3d metals it missed by 0.7 eV on average.", "Coordinates of k are in the reciprocal axes of the conventional cell.", "The remaining notes are on the crystal's structure and ground state.", "The gap in r²SCAN+U may be too narrow, but a U on Mo or W can also open a gap in a crystal that is really a metal.", "r²SCAN+U can choose the wrong magnetic order, or give one to a crystal that really has none."], "caution": "The crystal's structure or ground state is in some doubt; see the notes after the results.", "structure": {"cell": {"a": 6.661, "b": 6.4, "c": 5.652, "beta": 108.71}, "sites": [["La", "2a", 0, 0, 0], ["Mo", "2d", 0, 0.5, 0.5], ["F", "4i", 0.1828, 0, 0.4461], ["F", "8j", 0.1058, 0.2994, 0.8031]], "relaxed_in": "r²SCAN+U (U = 2.7 eV on Mo)", "starting_structure": "a calculated one from the Alexandria database"}, "values": {"refractive_index_at_long_wavelengths": 1.62, "electronic_permittivity": 2.62, "refractive_index_at_589_nm": 1.63, "refractive_index_at_589_nm_by_polarisation": {"at 27° from a": 1.6, "along b": 1.62, "at 46° from c": 1.68}, "birefringence_at_long_wavelengths": 0.068, "birefringence_at_589_nm": 0.072, "abbe_number": 61, "onset_of_direct_absorption_at_1_per_μm_eV": 4.77, "onset_above_band_gap_eV": 0.49, "onset_of_direct_absorption_at_10_per_μm_eV": 7.84, "direct_absorption_at_589_nm_per_μm": 0, "efficiency_of_an_ideal_solar_cell_0.5_μm_thick_by_direct_absorption_percent": 0.0}, "ground_state": {"method": "r²SCAN+U", "program": "dft", "energy_above_hull_meV_per_atom": 89, "magnetic_order": "ferromagnetic", "kind_of_order_is_decided_in_this_method": false}, "notes_on_the_results": {"notes": ["Every transition is moved up by 0.74 eV, which makes the least direct gap 4.61 eV, as in HSE06. The band gap in HSE06 is 4.28 eV, and without a phonon or the flip of a spin nothing is absorbed between the two.", "The transition across r²SCAN+U's least direct gap, at the zone-boundary point k = (0, 0, 0.5), is forbidden or nearly so: its Kane energy 2|p|²/m is under 0.01 eV. No transition at that point up to 3.0 eV higher has a mean Kane energy of 1 eV.", "The polarisations' onsets lie close together: their spread, from where one reaches 1 per μm to where all do, is 0.05 eV.", "Up to 12 eV, the mean ε₂, smoothed by 0.1 eV, has peaks of 0.26 at 5.1 eV, 0.25 at 6.6 eV and 3.8 at 10.7 eV.", "The remaining notes are on the crystal's structure and ground state.", "The magnetic order is undecided, since the lowest states are too close to rank with confidence."]}, "run_times": {"this_property": ["HSE06 single point with band energies (8 atoms, 45 k-points, bands at 5 k-points, spin-polarised): 14 s on 16 vCPUs (AMD EPYC).", "PBEsol+U single point (8 atoms, 30 k-points, spin-polarised): 6 s on 4 vCPUs (AMD EPYC).", "HSE06 single point (8 atoms, 45 k-points, spin-polarised): 11 s on 16 vCPUs (AMD EPYC).", "r²SCAN+U single point with independent-particle optics (8 atoms, 384 k-points, 77 bands, k·p interpolation between the k-points, spin-polarised): 32 s on 16 vCPUs (AMD EPYC).", "r²SCAN+U single point with independent-particle optics (8 atoms, 384 k-points, 1 k-point for the optics, 32 empty bands, spin-polarised): 25 s on 16 vCPUs (AMD EPYC).", "Together these used 22 vCPU-minutes."]}}